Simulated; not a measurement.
{"material": "amorphous Ba₀.₉Al₀.₁O₁.₀₅ on 4H-SiC", "family": "amorphous insulators on GaN and silicon carbide", "design": {"channel": "4H-SiC", "host": "Ba", "guest": "Al", "share": 0.1, "nitrogen": 0}, "what": "one periodic stack of amorphous Ba₀.₉Al₀.₁O₁.₀₅ and 4H-SiC(0001), with two interfaces", "formula": "Al4Ba37C120H24O55Si120", "method": "Quenched from the melt with the learned potential PET-MAD, and partly relaxed in r²SCAN with the channel's inner planes held. The barriers use this stack's line-up, HSE06 edges for the channel, and dielectric-dependent PBE0 edges for the vibrating glass. The channel is two mirrored halves, whose backs are capped with hydrogen and face each other across a gap.", "check_against_measurements": {"summary": "Barriers for holes were compared with 18 photoemission values from three groups, mostly of simple oxides on GaN. A change of insulator within one group's values was 0.63 eV off, against 1.03 eV for predicting no change, but among the metal oxides alone it was hardly better than predicting no change. Barriers for electrons failed the same check (1.6 eV off, no better than no change), and oxynitrides, the interface's own dipole and the other properties are unchecked.", "properties": {"barrier for holes": {"bar": "missed, with an error in a change of 0.63 eV, where 0.5 was allowed and predicting no change gives 1.03", "least_change_taken_as_resolved": "0.65 eV"}}, "failed": {"barrier for electrons": "an error in a change of 1.63 eV, against a bar of 0.50 and 1.60 for predicting no change"}}, "known_limit": "Against 12 measured cases on GaN and SiC, ten of this method's conduction edges were within about 0.8 eV, as often high as low. MgO's was about 3 eV too low, and that of an oxide of Al and Ti 1.5 eV too high. So a change in the barrier for electrons between insulators was no better than predicting none.", "caveats": ["By our own rule, a cell is partly crystallised if its cations' strongest Bragg peak is over half a perfect crystal's. Glassy ones have 0.15 to 0.4 of it, and some lie between.", "The hybrid's gaps of these glasses can miss those of real films by about 2 eV either way. Silica's is 9.9 eV against a measured 8.9 (Afanas'ev and Stesmans, 2000), and MgO's barriers on GaN are 2.3 eV for holes and 0.1 for electrons, against a measured 1.2 and 2.8 (Supardan and colleagues, 2019)."], "quench_ps": 13.8, "partly_crystallised": false, "strongest_bragg_peak_of_the_cations": 0.203, "barriers_ev": {"electrons": -1.107, "holes": 2.081}, "r2scan_gap_at_one_k_point_ev": 0.08, "largest_force_left_ev_angstrom": 0.215, "structure_from_learned_potential": {"lattice_angstrom": [[9.228, 5.328, 0.0], [-9.228, 5.328, 0.0], [0.0, 0.0, 54.688]], "sites_fractional": [["Si", 0.004, 0.5052, 0.5012], ["Si", 0.1696, 0.8367, 0.5002], ["Si", 0.9995, 1.0, 0.5041], ["Si", 0.1644, 0.3406, 0.5022], ["Si", 0.3358, 0.6698, 0.4904], ["Si", 0.3361, 0.1699, 0.501], ["Si", 0.4977, 0.4985, 0.5024], ["Si", 0.6638, 0.8287, 0.5023], ["Si", 0.503, 0.0032, 0.501], ["Si", 0.6689, 0.3369, 0.5034], ["Si", 0.8348, 0.6679, 0.503], ["Si", 0.8358, 0.172, 0.5027], ["C", 0.1686, 0.6709, 0.4881], ["C", 0.3358, 0.0027, 0.489], ["C", 0.1667, 0.1707, 0.4912], ["C", 0.3338, 0.5013, 0.4888], ["C", 0.5032, 0.8376, 0.4887], ["C", 0.5016, 0.3354, 0.49], ["C", 0.666, 0.6648, 0.4903], ["C", 0.8324, 0.9997, 0.4912], ["C", 0.6678, 0.1691, 0.4903], ["C", 0.8355, 0.5024, 0.4903], ["C", 0.0018, 0.8354, 0.4904], ["C", 0.0002, 0.3371, 0.4894], ["Si", 0.1651, 0.6671, 0.4537], ["Si", 0.3338, 0.0013, 0.4549], ["Si", 0.1657, 0.1668, 0.456], ["Si", 0.3333, 0.4983, 0.4541], ["Si", 0.5025, 0.8358, 0.454], ["Si", 0.5011, 0.334, 0.4556], ["Si", 0.6673, 0.6661, 0.4558], ["Si", 0.8338, 0.9999, 0.4562], ["Si", 0.6671, 0.1679, 0.4557], ["Si", 0.8328, 0.4997, 0.4558], ["Si", 0.9997, 0.8342, 0.4557], ["Si", 0.999, 0.333, 0.4554], ["C", 0.1667, 0.5, 0.4437], ["C", 0.3333, 0.8333, 0.4437], ["C", 0.1667, 1.0, 0.4437], ["C", 0.3333, 0.3333, 0.4437], ["C", 0.5, 0.6667, 0.4437], ["C", 0.5, 0.1667, 0.4437], ["C", 0.6667, 0.5, 0.4437], ["C", 0.8333, 0.8333, 0.4437], ["C", 0.6667, 1.0, 0.4437], ["C", 0.8333, 0.3333, 0.4437], ["C", 0.0, 0.6667, 0.4437], ["C", 0.0, 0.1667, 0.4437], ["Si", 0.1667, 0.5, 0.409], ["Si", 0.3333, 0.8333, 0.409], ["Si", 0.1667, 1.0, 0.409], ["Si", 0.3333, 0.3333, 0.409], ["Si", 0.5, 0.6667, 0.409], ["Si", 0.5, 0.1667, 0.409], ["Si", 0.6667, 0.5, 0.409], ["Si", 0.8333, 0.8333, 0.409], ["Si", 0.6667, 1.0, 0.409], ["Si", 0.8333, 0.3333, 0.409], ["Si", 0.0, 0.6667, 0.409], ["Si", 0.0, 0.1667, 0.409], ["C", 0.1667, 0.6667, 0.3975], ["C", 0.3333, 0.0, 0.3975], ["C", 0.1667, 0.1667, 0.3975], ["C", 0.3333, 0.5, 0.3975], ["C", 0.5, 0.8333, 0.3975], ["C", 0.5, 0.3333, 0.3975], ["C", 0.6667, 0.6667, 0.3975], ["C", 0.8333, 0.0, 0.3975], ["C", 0.6667, 0.1667, 0.3975], ["C", 0.8333, 0.5, 0.3975], ["C", 0.0, 0.8333, 0.3975], ["C", 0.0, 0.3333, 0.3975], ["Si", 0.1667, 0.6667, 0.363], ["Si", 0.3333, 0.0, 0.363], ["Si", 0.1667, 0.1667, 0.363], ["Si", 0.3333, 0.5, 0.363], ["Si", 0.5, 0.8333, 0.363], ["Si", 0.5, 0.3333, 0.363], ["Si", 0.6667, 0.6667, 0.363], ["Si", 0.8333, 0.0, 0.363], ["Si", 0.6667, 0.1667, 0.363], ["Si", 0.8333, 0.5, 0.363], ["Si", 0.0, 0.8333, 0.363], ["Si", 0.0, 0.3333, 0.363], ["C", 1.0, 0.5, 0.3516], ["C", 0.1667, 0.8333, 0.3516], ["C", 0.0, 0.0, 0.3516], ["C", 0.1667, 0.3333, 0.3516], ["C", 0.3333, 0.6667, 0.3516], ["C", 0.3333, 0.1667, 0.3516], ["C", 0.5, 0.5, 0.3516], ["C", 0.6667, 0.8333, 0.3516], ["C", 0.5, 1.0, 0.3516], ["C", 0.6667, 0.3333, 0.3516], ["C", 0.8333, 0.6667, 0.3516], ["C", 0.8333, 0.1667, 0.3516], ["Si", 1.0, 0.5, 0.3169], ["Si", 0.1667, 0.8333, 0.3169], ["Si", 0.0, 0.0, 0.3169], ["Si", 0.1667, 0.3333, 0.3169], ["Si", 0.3333, 0.6667, 0.3169], ["Si", 0.3333, 0.1667, 0.3169], ["Si", 0.5, 0.5, 0.3169], ["Si", 0.6667, 0.8333, 0.3169], ["Si", 0.5, 1.0, 0.3169], ["Si", 0.6667, 0.3333, 0.3169], ["Si", 0.8333, 0.6667, 0.3169], ["Si", 0.8333, 0.1667, 0.3169], ["C", 0.1667, 0.6667, 0.3054], ["C", 0.3333, 0.0, 0.3054], ["C", 0.1667, 0.1667, 0.3054], ["C", 0.3333, 0.5, 0.3054], ["C", 0.5, 0.8333, 0.3054], ["C", 0.5, 0.3333, 0.3054], ["C", 0.6667, 0.6667, 0.3054], ["C", 0.8333, 0.0, 0.3054], ["C", 0.6667, 0.1667, 0.3054], ["C", 0.8333, 0.5, 0.3054], ["C", 0.0, 0.8333, 0.3054], ["C", 0.0, 0.3333, 0.3054], ["H", 0.1667, 0.6667, 0.2858], ["H", 0.3333, 0.0, 0.2858], ["H", 0.1667, 0.1667, 0.2858], ["H", 0.3333, 0.5, 0.2858], ["H", 0.5, 0.8333, 0.2858], ["H", 0.5, 0.3333, 0.2858], ["H", 0.6667, 0.6667, 0.2858], ["H", 0.8333, 0.0, 0.2858], ["H", 0.6667, 0.1667, 0.2858], ["H", 0.8333, 0.5, 0.2858], ["H", 0.0, 0.8333, 0.2858], ["H", 0.0, 0.3333, 0.2858], ["Si", 0.0017, 0.5021, 0.9986], ["Si", 0.1718, 0.8415, 0.999], ["Si", 0.9994, 0.9995, 0.0109], ["Si", 0.1585, 0.3303, 0.9989], ["Si", 0.3329, 0.6662, 0.997], ["Si", 0.3324, 0.168, 0.9993], ["Si", 0.4992, 0.4975, 0.9986], ["Si", 0.6735, 0.829, 0.9989], ["Si", 0.5003, 0.003, 0.9991], ["Si", 0.6694, 0.3354, 0.998], ["Si", 0.838, 0.6682, 0.9987], ["Si", 0.8295, 0.1621, 0.9991], ["C", 0.1691, 0.6707, 0.0103], ["C", 0.335, 0.0037, 0.0117], ["C", 0.1667, 0.1684, 0.0123], ["C", 0.3302, 0.4979, 0.0101], ["C", 0.5034, 0.833, 0.0097], ["C", 0.5004, 0.3326, 0.0109], ["C", 0.6682, 0.6632, 0.0111], ["C", 0.8317, 0.9985, 0.0127], ["C", 0.6671, 0.1679, 0.0111], ["C", 0.835, 0.5014, 0.0108], ["C", 0.0017, 0.8331, 0.0125], ["C", 0.9959, 0.3319, 0.0112], ["Si", 0.1679, 0.6675, 0.0451], ["Si", 0.3345, 0.0007, 0.0458], ["Si", 0.1687, 0.1691, 0.047], ["Si", 0.3327, 0.5004, 0.045], ["Si", 0.4999, 0.8324, 0.0449], ["Si", 0.5009, 0.3332, 0.0453], ["Si", 0.6661, 0.665, 0.0455], ["Si", 0.831, 0.9998, 0.0472], ["Si", 0.6668, 0.1678, 0.0454], ["Si", 0.8329, 0.4995, 0.0453], ["Si", 0.0002, 0.8311, 0.047], ["Si", 0.9991, 0.334, 0.0455], ["C", 0.1667, 0.5, 0.0575], ["C", 0.3333, 0.8333, 0.0575], ["C", 0.1667, 1.0, 0.0575], ["C", 0.3333, 0.3333, 0.0575], ["C", 0.5, 0.6667, 0.0575], ["C", 0.5, 0.1667, 0.0575], ["C", 0.6667, 0.5, 0.0575], ["C", 0.8333, 0.8333, 0.0575], ["C", 0.6667, 1.0, 0.0575], ["C", 0.8333, 0.3333, 0.0575], ["C", 0.0, 0.6667, 0.0575], ["C", 0.0, 0.1667, 0.0575], ["Si", 0.1667, 0.5, 0.0921], ["Si", 0.3333, 0.8333, 0.0921], ["Si", 0.1667, 1.0, 0.0921], ["Si", 0.3333, 0.3333, 0.0921], ["Si", 0.5, 0.6667, 0.0921], ["Si", 0.5, 0.1667, 0.0921], ["Si", 0.6667, 0.5, 0.0921], ["Si", 0.8333, 0.8333, 0.0921], ["Si", 0.6667, 1.0, 0.0921], ["Si", 0.8333, 0.3333, 0.0921], ["Si", 0.0, 0.6667, 0.0921], ["Si", 0.0, 0.1667, 0.0921], ["C", 0.1667, 0.6667, 0.1036], ["C", 0.3333, 0.0, 0.1036], ["C", 0.1667, 0.1667, 0.1036], ["C", 0.3333, 0.5, 0.1036], ["C", 0.5, 0.8333, 0.1036], ["C", 0.5, 0.3333, 0.1036], ["C", 0.6667, 0.6667, 0.1036], ["C", 0.8333, 0.0, 0.1036], ["C", 0.6667, 0.1667, 0.1036], ["C", 0.8333, 0.5, 0.1036], ["C", 0.0, 0.8333, 0.1036], ["C", 0.0, 0.3333, 0.1036], ["Si", 0.1667, 0.6667, 0.1381], ["Si", 0.3333, 0.0, 0.1381], ["Si", 0.1667, 0.1667, 0.1381], ["Si", 0.3333, 0.5, 0.1381], ["Si", 0.5, 0.8333, 0.1381], ["Si", 0.5, 0.3333, 0.1381], ["Si", 0.6667, 0.6667, 0.1381], ["Si", 0.8333, 0.0, 0.1381], ["Si", 0.6667, 0.1667, 0.1381], ["Si", 0.8333, 0.5, 0.1381], ["Si", 0.0, 0.8333, 0.1381], ["Si", 0.0, 0.3333, 0.1381], ["C", 1.0, 0.5, 0.1495], ["C", 0.1667, 0.8333, 0.1495], ["C", 0.0, 0.0, 0.1495], ["C", 0.1667, 0.3333, 0.1495], ["C", 0.3333, 0.6667, 0.1495], ["C", 0.3333, 0.1667, 0.1495], ["C", 0.5, 0.5, 0.1495], ["C", 0.6667, 0.8333, 0.1495], ["C", 0.5, 1.0, 0.1495], ["C", 0.6667, 0.3333, 0.1495], ["C", 0.8333, 0.6667, 0.1495], ["C", 0.8333, 0.1667, 0.1495], ["Si", 1.0, 0.5, 0.1842], ["Si", 0.1667, 0.8333, 0.1842], ["Si", 0.0, 0.0, 0.1842], ["Si", 0.1667, 0.3333, 0.1842], ["Si", 0.3333, 0.6667, 0.1842], ["Si", 0.3333, 0.1667, 0.1842], ["Si", 0.5, 0.5, 0.1842], ["Si", 0.6667, 0.8333, 0.1842], ["Si", 0.5, 1.0, 0.1842], ["Si", 0.6667, 0.3333, 0.1842], ["Si", 0.8333, 0.6667, 0.1842], ["Si", 0.8333, 0.1667, 0.1842], ["C", 0.1667, 0.6667, 0.1957], ["C", 0.3333, 0.0, 0.1957], ["C", 0.1667, 0.1667, 0.1957], ["C", 0.3333, 0.5, 0.1957], ["C", 0.5, 0.8333, 0.1957], ["C", 0.5, 0.3333, 0.1957], ["C", 0.6667, 0.6667, 0.1957], ["C", 0.8333, 0.0, 0.1957], ["C", 0.6667, 0.1667, 0.1957], ["C", 0.8333, 0.5, 0.1957], ["C", 0.0, 0.8333, 0.1957], ["C", 0.0, 0.3333, 0.1957], ["H", 0.1667, 0.6667, 0.2153], ["H", 0.3333, 0.0, 0.2153], ["H", 0.1667, 0.1667, 0.2153], ["H", 0.3333, 0.5, 0.2153], ["H", 0.5, 0.8333, 0.2153], ["H", 0.5, 0.3333, 0.2153], ["H", 0.6667, 0.6667, 0.2153], ["H", 0.8333, 0.0, 0.2153], ["H", 0.6667, 0.1667, 0.2153], ["H", 0.8333, 0.5, 0.2153], ["H", 0.0, 0.8333, 0.2153], ["H", 0.0, 0.3333, 0.2153], ["O", 0.5902, 0.2104, 0.7651], ["O", 0.7364, 0.674, 0.8598], ["Ba", 0.7197, 0.8602, 0.6409], ["O", 0.8174, 0.1291, 0.9704], ["O", 0.4543, 0.3315, 0.8999], ["Ba", 0.4513, 0.9339, 0.6074], ["O", 0.3335, 0.6643, 0.9671], ["O", 0.5691, 0.7787, 0.5977], ["O", 0.2008, 0.2765, 0.6539], ["Ba", 0.1811, 0.2094, 0.5612], ["Ba", 0.0355, 0.1601, 0.6861], ["O", 0.3163, 0.9946, 0.5735], ["Ba", 0.8938, 0.2259, 0.6195], ["O", 0.3407, 0.152, 0.5309], ["O", 0.1291, 0.4107, 0.7056], ["O", 0.4676, 0.4853, 0.5313], ["Ba", 0.5447, 0.2752, 0.5759], ["O", 0.5617, 0.6909, 0.9103], ["Al", 0.3406, 0.9975, 0.5425], ["O", 0.6862, 0.1531, 0.5916], ["O", 0.672, 0.3385, 0.9682], ["Ba", 0.4898, 0.0617, 0.7279], ["O", 0.1668, 0.8667, 0.9703], ["O", 0.838, 0.6742, 0.5323], ["Ba", 0.8848, 0.4011, 0.5626], ["O", 0.7893, 0.1088, 0.6605], ["O", 0.1153, 0.792, 0.6189], ["Ba", 0.7583, 0.9973, 0.5637], ["Ba", 0.8811, 0.7317, 0.6991], ["O", 0.9691, 0.4844, 0.6277], ["O", 0.4882, 0.9867, 0.5309], ["O", 0.049, 0.9033, 0.9158], ["Ba", 0.5797, 0.4162, 0.755], ["O", 0.9998, 0.4418, 0.783], ["Al", 0.1336, 0.6359, 0.6186], ["O", 0.8552, 0.4765, 0.9106], ["O", 0.0015, 0.9969, 0.5337], ["O", 0.6704, 0.3416, 0.5326], ["Ba", 0.0326, 0.5065, 0.7383], ["Ba", 0.0822, 0.6993, 0.9367], ["O", 0.2552, 0.6651, 0.6439], ["Ba", 0.3665, 0.5252, 0.6174], ["Ba", 0.3087, 0.4421, 0.9382], ["O", 0.1923, 0.6023, 0.5903], ["Ba", 0.4755, 0.1758, 0.9407], ["O", 0.9729, 0.0568, 0.5954], ["O", 0.7003, 0.2206, 0.6982], ["O", 0.7873, 0.5528, 0.5868], ["O", 0.31, 0.171, 0.9701], ["Ba", 0.9818, 0.4565, 0.6741], ["O", 0.4997, 0.4945, 0.9692], ["Al", 0.6267, 0.0861, 0.6738], ["O", 0.7887, 0.4917, 0.727], ["Ba", 0.1129, 0.5647, 0.8222], ["O", 0.0977, 0.7055, 0.6986], ["Ba", 0.1991, 0.1195, 0.8886], ["Ba", 0.5472, 0.8555, 0.9434], ["O", 0.9647, 0.0235, 0.8568], ["O", 0.6284, 0.809, 0.531], ["Ba", 0.8302, 0.6147, 0.6301], ["Ba", 0.8747, 0.8357, 0.8286], ["Ba", 0.0281, 0.0155, 0.9551], ["O", 0.5071, 0.104, 0.6531], ["O", 0.3655, 0.3077, 0.6], ["Ba", 0.8225, 0.8639, 0.8942], ["O", 0.1352, 0.3028, 0.9699], ["O", 0.0403, 0.541, 0.5297], ["O", 0.5466, 0.6088, 0.6549], ["O", 0.5116, 0.916, 0.6886], ["O", 0.0069, 0.5035, 0.9693], ["Ba", 0.0201, 0.7974, 0.5673], ["O", 0.2127, 0.4634, 0.8511], ["Ba", 0.4684, 0.334, 0.6603], ["Ba", 0.158, 0.0684, 0.6221], ["O", 0.7066, 0.8322, 0.9701], ["O", 0.192, 0.8396, 0.5301], ["O", 0.4997, 0.3024, 0.7112], ["O", 0.4926, 0.01, 0.9698], ["Ba", 0.9101, 0.3098, 0.939], ["O", 0.1723, 0.372, 0.531], ["O", 0.9585, 0.8917, 0.6615], ["O", 0.8436, 0.1883, 0.5318], ["Ba", 0.3016, 0.642, 0.5482], ["O", 0.8689, 0.3843, 0.8386], ["O", 0.7466, 0.4837, 0.6764], ["Al", 0.6844, 0.376, 0.7029], ["Ba", 0.2452, 0.8773, 0.6652], ["Ba", 0.7283, 0.4353, 0.8729], ["O", 0.0754, 0.2282, 0.9113], ["Ba", 0.9908, 0.2769, 0.8683], ["O", 0.8673, 0.6902, 0.9698], ["Ba", 0.6368, 0.629, 0.5629], ["Ba", 0.4547, 0.5398, 0.8738], ["Ba", 0.7806, 0.2479, 0.798], ["Ba", 0.3688, 0.6253, 0.684], ["Ba", 0.6926, 0.5612, 0.9377]]}, "structure_after_r2scan": {"lattice_angstrom": [[9.228, 5.328, 0.0], [-9.228, 5.328, 0.0], [0.0, 0.0, 54.688]], "sites_fractional": [["Si", 0.0022, 0.5044, 0.5016], ["Si", 0.1686, 0.8343, 0.4996], ["Si", 0.0006, 0.999, 0.5038], ["Si", 0.1615, 0.3379, 0.5025], ["Si", 0.3342, 0.6684, 0.4909], ["Si", 0.3368, 0.1666, 0.5011], ["Si", 0.4944, 0.4947, 0.502], ["Si", 0.6596, 0.823, 0.5024], ["Si", 0.5029, 0.0015, 0.5008], ["Si", 0.6704, 0.3372, 0.5034], ["Si", 0.8339, 0.6678, 0.5024], ["Si", 0.8329, 0.1672, 0.5029], ["C", 0.1669, 0.6682, 0.4881], ["C", 0.3353, 0.0005, 0.4889], ["C", 0.1676, 0.1698, 0.4915], ["C", 0.3311, 0.4993, 0.4889], ["C", 0.5022, 0.8356, 0.4887], ["C", 0.5012, 0.333, 0.4902], ["C", 0.6637, 0.6617, 0.4901], ["C", 0.8307, 0.9961, 0.4916], ["C", 0.6676, 0.1681, 0.4904], ["C", 0.8351, 0.5023, 0.4902], ["C", 0.0013, 0.8344, 0.4901], ["C", 0.9974, 0.3343, 0.4899], ["Si", 0.1651, 0.6665, 0.4536], ["Si", 0.3339, 0.001, 0.4548], ["Si", 0.166, 0.1669, 0.4561], ["Si", 0.3328, 0.4983, 0.4541], ["Si", 0.5021, 0.8353, 0.4539], ["Si", 0.5013, 0.3335, 0.4556], ["Si", 0.6669, 0.6655, 0.4557], ["Si", 0.8333, 0.9989, 0.4563], ["Si", 0.667, 0.1678, 0.4558], ["Si", 0.8329, 0.4996, 0.4558], ["Si", 0.9998, 0.8341, 0.4556], ["Si", 0.9985, 0.3326, 0.4556], ["C", 0.1667, 0.5, 0.4437], ["C", 0.3333, 0.8333, 0.4437], ["C", 0.1667, 1.0, 0.4437], ["C", 0.3333, 0.3333, 0.4437], ["C", 0.5, 0.6667, 0.4437], ["C", 0.5, 0.1667, 0.4437], ["C", 0.6667, 0.5, 0.4437], ["C", 0.8333, 0.8333, 0.4437], ["C", 0.6667, 1.0, 0.4437], ["C", 0.8333, 0.3333, 0.4437], ["C", 0.0, 0.6667, 0.4437], ["C", 0.0, 0.1667, 0.4437], ["Si", 0.1667, 0.5, 0.409], ["Si", 0.3333, 0.8333, 0.409], ["Si", 0.1667, 1.0, 0.409], ["Si", 0.3333, 0.3333, 0.409], ["Si", 0.5, 0.6667, 0.409], ["Si", 0.5, 0.1667, 0.409], ["Si", 0.6667, 0.5, 0.409], ["Si", 0.8333, 0.8333, 0.409], ["Si", 0.6667, 1.0, 0.409], ["Si", 0.8333, 0.3333, 0.409], ["Si", 0.0, 0.6667, 0.409], ["Si", 0.0, 0.1667, 0.409], ["C", 0.1667, 0.6667, 0.3975], ["C", 0.3333, 0.0, 0.3975], ["C", 0.1667, 0.1667, 0.3975], ["C", 0.3333, 0.5, 0.3975], ["C", 0.5, 0.8333, 0.3975], ["C", 0.5, 0.3333, 0.3975], ["C", 0.6667, 0.6667, 0.3975], ["C", 0.8333, 0.0, 0.3975], ["C", 0.6667, 0.1667, 0.3975], ["C", 0.8333, 0.5, 0.3975], ["C", 0.0, 0.8333, 0.3975], ["C", 0.0, 0.3333, 0.3975], ["Si", 0.1667, 0.6667, 0.363], ["Si", 0.3333, 0.0, 0.363], ["Si", 0.1667, 0.1667, 0.363], ["Si", 0.3333, 0.5, 0.363], ["Si", 0.5, 0.8333, 0.363], ["Si", 0.5, 0.3333, 0.363], ["Si", 0.6667, 0.6667, 0.363], ["Si", 0.8333, 0.0, 0.363], ["Si", 0.6667, 0.1667, 0.363], ["Si", 0.8333, 0.5, 0.363], ["Si", 0.0, 0.8333, 0.363], ["Si", 0.0, 0.3333, 0.363], ["C", 1.0, 0.5, 0.3516], ["C", 0.1667, 0.8333, 0.3516], ["C", 0.0, 0.0, 0.3516], ["C", 0.1667, 0.3333, 0.3516], ["C", 0.3333, 0.6667, 0.3516], ["C", 0.3333, 0.1667, 0.3516], ["C", 0.5, 0.5, 0.3516], ["C", 0.6667, 0.8333, 0.3516], ["C", 0.5, 1.0, 0.3516], ["C", 0.6667, 0.3333, 0.3516], ["C", 0.8333, 0.6667, 0.3516], ["C", 0.8333, 0.1667, 0.3516], ["Si", 1.0, 0.5, 0.3169], ["Si", 0.1667, 0.8333, 0.3169], ["Si", 0.0, 0.0, 0.3169], ["Si", 0.1667, 0.3333, 0.3169], ["Si", 0.3333, 0.6667, 0.3169], ["Si", 0.3333, 0.1667, 0.3169], ["Si", 0.5, 0.5, 0.3169], ["Si", 0.6667, 0.8333, 0.3169], ["Si", 0.5, 1.0, 0.3169], ["Si", 0.6667, 0.3333, 0.3169], ["Si", 0.8333, 0.6667, 0.3169], ["Si", 0.8333, 0.1667, 0.3169], ["C", 0.1667, 0.6667, 0.3054], ["C", 0.3333, 0.0, 0.3054], ["C", 0.1667, 0.1667, 0.3054], ["C", 0.3333, 0.5, 0.3054], ["C", 0.5, 0.8333, 0.3054], ["C", 0.5, 0.3333, 0.3054], ["C", 0.6667, 0.6667, 0.3054], ["C", 0.8333, 0.0, 0.3054], ["C", 0.6667, 0.1667, 0.3054], ["C", 0.8333, 0.5, 0.3054], ["C", 0.0, 0.8333, 0.3054], ["C", 0.0, 0.3333, 0.3054], ["H", 0.1667, 0.6667, 0.2858], ["H", 0.3333, 0.0, 0.2858], ["H", 0.1667, 0.1667, 0.2858], ["H", 0.3333, 0.5, 0.2858], ["H", 0.5, 0.8333, 0.2858], ["H", 0.5, 0.3333, 0.2858], ["H", 0.6667, 0.6667, 0.2858], ["H", 0.8333, 0.0, 0.2858], ["H", 0.6667, 0.1667, 0.2858], ["H", 0.8333, 0.5, 0.2858], ["H", 0.0, 0.8333, 0.2858], ["H", 0.0, 0.3333, 0.2858], ["Si", 0.0003, 0.5013, 0.9991], ["Si", 0.171, 0.8411, 0.9994], ["Si", 0.9993, 0.9992, 0.0104], ["Si", 0.1565, 0.3286, 0.9994], ["Si", 0.3312, 0.6652, 0.9974], ["Si", 0.3308, 0.1675, 0.9994], ["Si", 0.4985, 0.4974, 0.9988], ["Si", 0.6737, 0.8285, 0.9991], ["Si", 0.4993, 0.0035, 0.9992], ["Si", 0.6682, 0.3348, 0.9982], ["Si", 0.8376, 0.6676, 0.9992], ["Si", 0.8278, 0.1603, 0.9998], ["C", 0.1679, 0.6698, 0.0104], ["C", 0.3342, 0.0031, 0.0117], ["C", 0.166, 0.1678, 0.0124], ["C", 0.3292, 0.497, 0.01], ["C", 0.5026, 0.8326, 0.0093], ["C", 0.4993, 0.3322, 0.0107], ["C", 0.6671, 0.662, 0.0112], ["C", 0.8313, 0.9972, 0.0128], ["C", 0.6658, 0.1674, 0.0111], ["C", 0.8334, 0.5002, 0.011], ["C", 0.0011, 0.8326, 0.0125], ["C", 0.9943, 0.3311, 0.0113], ["Si", 0.1678, 0.6675, 0.0452], ["Si", 0.3344, 0.0009, 0.0458], ["Si", 0.1683, 0.1685, 0.0471], ["Si", 0.3325, 0.5001, 0.045], ["Si", 0.5001, 0.8326, 0.0448], ["Si", 0.5007, 0.3331, 0.0453], ["Si", 0.6661, 0.6649, 0.0456], ["Si", 0.8314, 0.9995, 0.0473], ["Si", 0.6667, 0.1679, 0.0455], ["Si", 0.8327, 0.4994, 0.0454], ["Si", 0.0001, 0.8315, 0.0471], ["Si", 0.9988, 0.3338, 0.0456], ["C", 0.1667, 0.5, 0.0575], ["C", 0.3333, 0.8333, 0.0575], ["C", 0.1667, 1.0, 0.0575], ["C", 0.3333, 0.3333, 0.0575], ["C", 0.5, 0.6667, 0.0575], ["C", 0.5, 0.1667, 0.0575], ["C", 0.6667, 0.5, 0.0575], ["C", 0.8333, 0.8333, 0.0575], ["C", 0.6667, 1.0, 0.0575], ["C", 0.8333, 0.3333, 0.0575], ["C", 0.0, 0.6667, 0.0575], ["C", 0.0, 0.1667, 0.0575], ["Si", 0.1667, 0.5, 0.0921], ["Si", 0.3333, 0.8333, 0.0921], ["Si", 0.1667, 1.0, 0.0921], ["Si", 0.3333, 0.3333, 0.0921], ["Si", 0.5, 0.6667, 0.0921], ["Si", 0.5, 0.1667, 0.0921], ["Si", 0.6667, 0.5, 0.0921], ["Si", 0.8333, 0.8333, 0.0921], ["Si", 0.6667, 1.0, 0.0921], ["Si", 0.8333, 0.3333, 0.0921], ["Si", 0.0, 0.6667, 0.0921], ["Si", 0.0, 0.1667, 0.0921], ["C", 0.1667, 0.6667, 0.1036], ["C", 0.3333, 0.0, 0.1036], ["C", 0.1667, 0.1667, 0.1036], ["C", 0.3333, 0.5, 0.1036], ["C", 0.5, 0.8333, 0.1036], ["C", 0.5, 0.3333, 0.1036], ["C", 0.6667, 0.6667, 0.1036], ["C", 0.8333, 0.0, 0.1036], ["C", 0.6667, 0.1667, 0.1036], ["C", 0.8333, 0.5, 0.1036], ["C", 0.0, 0.8333, 0.1036], ["C", 0.0, 0.3333, 0.1036], ["Si", 0.1667, 0.6667, 0.1381], ["Si", 0.3333, 0.0, 0.1381], ["Si", 0.1667, 0.1667, 0.1381], ["Si", 0.3333, 0.5, 0.1381], ["Si", 0.5, 0.8333, 0.1381], ["Si", 0.5, 0.3333, 0.1381], ["Si", 0.6667, 0.6667, 0.1381], ["Si", 0.8333, 0.0, 0.1381], ["Si", 0.6667, 0.1667, 0.1381], ["Si", 0.8333, 0.5, 0.1381], ["Si", 0.0, 0.8333, 0.1381], ["Si", 0.0, 0.3333, 0.1381], ["C", 1.0, 0.5, 0.1495], ["C", 0.1667, 0.8333, 0.1495], ["C", 0.0, 0.0, 0.1495], ["C", 0.1667, 0.3333, 0.1495], ["C", 0.3333, 0.6667, 0.1495], ["C", 0.3333, 0.1667, 0.1495], ["C", 0.5, 0.5, 0.1495], ["C", 0.6667, 0.8333, 0.1495], ["C", 0.5, 1.0, 0.1495], ["C", 0.6667, 0.3333, 0.1495], ["C", 0.8333, 0.6667, 0.1495], ["C", 0.8333, 0.1667, 0.1495], ["Si", 1.0, 0.5, 0.1842], ["Si", 0.1667, 0.8333, 0.1842], ["Si", 0.0, 0.0, 0.1842], ["Si", 0.1667, 0.3333, 0.1842], ["Si", 0.3333, 0.6667, 0.1842], ["Si", 0.3333, 0.1667, 0.1842], ["Si", 0.5, 0.5, 0.1842], ["Si", 0.6667, 0.8333, 0.1842], ["Si", 0.5, 1.0, 0.1842], ["Si", 0.6667, 0.3333, 0.1842], ["Si", 0.8333, 0.6667, 0.1842], ["Si", 0.8333, 0.1667, 0.1842], ["C", 0.1667, 0.6667, 0.1957], ["C", 0.3333, 0.0, 0.1957], ["C", 0.1667, 0.1667, 0.1957], ["C", 0.3333, 0.5, 0.1957], ["C", 0.5, 0.8333, 0.1957], ["C", 0.5, 0.3333, 0.1957], ["C", 0.6667, 0.6667, 0.1957], ["C", 0.8333, 0.0, 0.1957], ["C", 0.6667, 0.1667, 0.1957], ["C", 0.8333, 0.5, 0.1957], ["C", 0.0, 0.8333, 0.1957], ["C", 0.0, 0.3333, 0.1957], ["H", 0.1667, 0.6667, 0.2153], ["H", 0.3333, 0.0, 0.2153], ["H", 0.1667, 0.1667, 0.2153], ["H", 0.3333, 0.5, 0.2153], ["H", 0.5, 0.8333, 0.2153], ["H", 0.5, 0.3333, 0.2153], ["H", 0.6667, 0.6667, 0.2153], ["H", 0.8333, 0.0, 0.2153], ["H", 0.6667, 0.1667, 0.2153], ["H", 0.8333, 0.5, 0.2153], ["H", 0.0, 0.8333, 0.2153], ["H", 0.0, 0.3333, 0.2153], ["O", 0.5659, 0.1431, 0.766], ["O", 0.708, 0.6668, 0.8593], ["Ba", 0.74, 0.8171, 0.6406], ["O", 0.8121, 0.1216, 0.971], ["O", 0.4257, 0.3133, 0.896], ["Ba", 0.4669, 0.8963, 0.6074], ["O", 0.3285, 0.6619, 0.9672], ["O", 0.5929, 0.7475, 0.5994], ["O", 0.2283, 0.2347, 0.6525], ["Ba", 0.2011, 0.2102, 0.5602], ["Ba", 0.0609, 0.1105, 0.6841], ["O", 0.3204, 0.9736, 0.5737], ["Ba", 0.9078, 0.178, 0.6188], ["O", 0.345, 0.1447, 0.5312], ["O", 0.1416, 0.3631, 0.7059], ["O", 0.4569, 0.476, 0.5309], ["Ba", 0.5705, 0.2392, 0.5738], ["O", 0.5433, 0.6775, 0.9111], ["Al", 0.3393, 0.986, 0.5423], ["O", 0.7007, 0.1142, 0.5922], ["O", 0.671, 0.339, 0.9682], ["Ba", 0.4896, 0.9898, 0.7267], ["O", 0.1682, 0.8677, 0.9704], ["O", 0.837, 0.68, 0.5317], ["Ba", 0.9202, 0.3795, 0.5629], ["O", 0.8053, 0.062, 0.6608], ["O", 0.1336, 0.748, 0.619], ["Ba", 0.7805, 0.9716, 0.5614], ["Ba", 0.8619, 0.6636, 0.6966], ["O", 0.9817, 0.4385, 0.6262], ["O", 0.4905, 0.9845, 0.5308], ["O", 0.0267, 0.8805, 0.9149], ["Ba", 0.5449, 0.3378, 0.7517], ["O", 0.9928, 0.4096, 0.7837], ["Al", 0.1501, 0.5907, 0.6184], ["O", 0.8209, 0.4132, 0.9049], ["O", 0.0077, 0.9983, 0.5336], ["O", 0.678, 0.3465, 0.5328], ["Ba", 0.0286, 0.4561, 0.7364], ["Ba", 0.089, 0.7007, 0.939], ["O", 0.2631, 0.6131, 0.6446], ["Ba", 0.3899, 0.4903, 0.6174], ["Ba", 0.3018, 0.4367, 0.9398], ["O", 0.2154, 0.5589, 0.5906], ["Ba", 0.4697, 0.1733, 0.9411], ["O", 0.9985, 0.0268, 0.5939], ["O", 0.7074, 0.1575, 0.7], ["O", 0.8073, 0.5254, 0.5851], ["O", 0.3071, 0.1719, 0.97], ["Ba", 0.9899, 0.3999, 0.6731], ["O", 0.4996, 0.4959, 0.969], ["Al", 0.6396, 0.0285, 0.6745], ["O", 0.7713, 0.4267, 0.728], ["Ba", 0.0797, 0.5382, 0.8226], ["O", 0.0858, 0.6452, 0.6994], ["Ba", 0.169, 0.1061, 0.8879], ["Ba", 0.5435, 0.852, 0.9449], ["O", 0.9218, 0.0165, 0.857], ["O", 0.6177, 0.7924, 0.5311], ["Ba", 0.8476, 0.5722, 0.628], ["Ba", 0.8372, 0.8357, 0.8292], ["Ba", 0.0166, 0.0114, 0.9551], ["O", 0.5151, 0.0415, 0.6542], ["O", 0.3973, 0.2822, 0.5988], ["Ba", 0.8006, 0.8541, 0.8953], ["O", 0.1285, 0.2987, 0.9703], ["O", 0.0357, 0.5417, 0.5303], ["O", 0.5784, 0.5656, 0.6557], ["O", 0.5317, 0.8582, 0.6898], ["O", 0.0046, 0.5031, 0.9696], ["Ba", 0.0201, 0.7773, 0.5656], ["O", 0.1784, 0.4586, 0.8553], ["Ba", 0.4893, 0.2818, 0.6567], ["Ba", 0.1909, 0.0345, 0.6179], ["O", 0.7072, 0.8284, 0.9701], ["O", 0.1911, 0.8346, 0.5295], ["O", 0.4944, 0.2267, 0.71], ["O", 0.4913, 0.0119, 0.9697], ["Ba", 0.8989, 0.3035, 0.941], ["O", 0.1632, 0.3658, 0.5317], ["O", 0.9846, 0.8484, 0.6631], ["O", 0.8363, 0.1733, 0.5323], ["Ba", 0.3177, 0.6332, 0.547], ["O", 0.8333, 0.3575, 0.8366], ["O", 0.7517, 0.4152, 0.6766], ["Al", 0.6829, 0.3085, 0.7031], ["Ba", 0.238, 0.8231, 0.6654], ["Ba", 0.6857, 0.4118, 0.871], ["O", 0.0444, 0.1982, 0.9127], ["Ba", 0.9515, 0.2804, 0.874], ["O", 0.8681, 0.6882, 0.97], ["Ba", 0.6393, 0.589, 0.5619], ["Ba", 0.4278, 0.5308, 0.8746], ["Ba", 0.7694, 0.2125, 0.7973], ["Ba", 0.3833, 0.5727, 0.6829], ["Ba", 0.6941, 0.5587, 0.9396]]}, "definitions": "The barrier for holes is the channel's valence edge less the insulator's, and that for electrons is the insulator's conduction edge less the channel's. By our own rule, the glass's valence edge passes over one filled level for every 20 anions, which in oxides usually puts it 0.2 to 0.7 eV under the highest, and with nitrogen can put it further. Its conduction edge passes over up to as many empty levels that are spread over fewer than ten atoms.", "run_times": ["r²SCAN and HSE06 on the channel's crystal (8 atoms): 8 s on 16 vCPUs (Intel Xeon).", "melt, quench and vibrations of the glass with PET-MAD, 6 runs (90 atoms): 2,175 to 2,946 s each on 4 vCPUs (AMD EPYC).", "r²SCAN relaxation of the glass in the DFT code, 6 runs (90 atoms): 245 to 1,020 s each on 16 vCPUs (AMD EPYC, Intel Xeon).", "levels of the glass in the DFT code, once with HSE06 and twice with dielectric-dependent PBE0, 6 runs (90 atoms): 290 to 783 s each on 16 vCPUs (AMD EPYC, Intel Xeon).", "melt and quench of the insulator on the channel with PET-MAD, 10 runs (264 atoms): 1,151 to 4,107 s each on 16 vCPUs (AMD EPYC).", "r²SCAN relaxation of the stack in the DFT code, 10 runs (360 atoms): 385 to 1,014 s each on 16 vCPUs (AMD EPYC, Intel Xeon)."]}